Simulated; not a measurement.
{"material": "amorphous SiO₂/largely crystalline HfO₂ with an oxide layer of 50% La and 50% Na, at 10.9×10¹⁴ cations/cm²", "family": "thinner and thicker dipole layers between amorphous silica and largely crystalline hafnia", "design": {"dopant": "Na", "codopant": "La", "share": 50, "cations": 12}, "added_cations_1e14_per_cm2": {"La": 5.44, "Na": 5.44}, "method": "Learned potentials made this structure. NEP89 quenched the two films, and PET-MAD relaxed them, and then, with every mass set to 25 u, melted the middle of the stack at 5000 K, held it at 3200 K for 4.5 ps, cooled it to 1400 K in 9 ps and then to 100 K, and relaxed it. r²SCAN at 500 eV (PAW, Γ point, dipole correction) then relaxed it for up to 12 steps, towards 0.12 eV/Å. Atoms tagged 0 stayed where the potentials put them, and those tagged 2 moved as one body. The undoped stacks' and crystalline oxides' values were calculated beforehand in the DFT code, with the same PAW files. A threshold shift is the vacuum step of a blank, which is the same stack with a layer of HfO₂, less this stack's. The blank's layer has as many cations as this one. What HSE06 adds to the blank is taken from a blank with eight. No cell was tested for whether bonds still join the silica to the hafnia.", "check_against_measurements": "At this dose the method failed its check. With La, Al and Y, mean shifts from the blank were 0.37 V off, where predicting no shift gives 0.29, though the three came out in the measured order. From the stack with no layer, which wasn't the check's zero, they were 0.20 V off. The measured values were interpolated or scaled from other doses, and the other elements and quantities are unchecked at this one. Measured with La alone, in other stacks: −55 mV for each 10¹⁴/cm² (Suarez-Segovia et al., IEEE Electron Device Letters), and −0.35 V from a cap of unknown dose (Sato et al., VLSI Symposium 2008). No measured shift was compared for Na.", "limits": "There is no silicon channel, gate metal or fixed charge, and the layer was put at the interface by hand. The potentials have no explicit long-range electrostatics. PET-MAD's energies favour large dipoles more than r²SCAN's do, so it probably exaggerates differences between layers. The slab's free faces can set its gap. The melt's height is fixed by an assumed volume for each oxide, which the added thickness mostly repeats.", "note": "This is one small glass. Its step scatters from glass to glass by 0.6 to 1.2 V, depending on the layer, so only the mean of many is a prediction. A state's shares are as the DFT code divides it among the atoms, and another division would give other shares.", "zero_of_the_shifts": "The blank only adds HfO₂ to HfO₂, which should shift nothing, yet its vacuum step lies 0.41 ± 0.05 V from that of the stack with no layer, for an unknown cause. So the zero of these shifts is unsure by about that much, and those from the blank were mostly more negative than the measured ones.", "threshold_shift_of_all_cells_V": {"mean": -1.613, "standard_error": 0.081, "cells": 126, "mean_from_the_stack_with_no_layer": -1.198}, "r2SCAN": {"vacuum_step_hafnia_less_silica_eV": 0.774, "slab_gap_eV": 3.416, "highest_filled_state_shares": {"Si": 0.0, "O": 0.95, "Hf": 0.05, "Na": 0.0, "La": 0.0}, "lowest_empty_state_shares": {"Si": 0.21, "O": 0.67, "Hf": 0.03, "Na": 0.07, "La": 0.03}, "threshold_shift_V": -2.744, "largest_force_left_eV_per_angstrom": 0.111, "dopants": {"La": {"effective_coordination_number": 5.06, "oxygen_bond_angstrom": 2.403, "share_of_its_oxygens_on_Si": 0.17, "share_of_its_oxygens_on_Hf": 0.8}, "Na": {"effective_coordination_number": 4.19, "oxygen_bond_angstrom": 2.399, "share_of_its_oxygens_on_Si": 0.65, "share_of_its_oxygens_on_Hf": 0.3}}, "Si_O_Si_bridges": 45, "oxygens_on_one_Si": 6, "O_O_bonds": 0}, "structure_from_the_learned_potentials": {"cell_angstrom": [10.5, 10.5, 30.0], "elements": "Si O Si O O Si Si O Si O O O O Si O Si O O O O Si O Si O O Si Si Si O O O O Si O O Si O O O Si O O O Si O Si O O O O O O O Si Si O O O O O O O Si Si Si O Si O O Si O O O Hf O O O Hf Hf O Hf O O O O O O O O O O Hf O O O Hf O O O Hf O O O O O Hf O O O Hf O Hf O Hf Hf O Hf O O O O O Hf Hf O Hf Hf O O O Hf O Hf Hf O O Hf O O O Hf O Hf Hf O Na O Na O Na La O La La O O O O La Na La La O Na O O Na O", "tags": "000011000110111111111010000111101010110101001101010011001110000000001100122111212212122122211111112122112221221221221211122211112212211221222111111111111111111111111111", "positions_angstrom": [[4.75, 7.036, 8.654], [2.42, 5.132, 5.908], [0.911, 1.338, 6.173], [9.968, 1.146, 5.404], [8.415, 1.053, 11.884], [7.394, 5.737, 9.329], [4.015, 5.354, 6.286], [6.361, 6.863, 8.864], [9.177, 10.267, 5.837], [10.13, 8.316, 9.599], [5.884, 0.17, 11.701], [8.077, 5.046, 8.007], [2.284, 3.856, 12.551], [4.419, 0.596, 11.057], [7.326, 4.078, 13.101], [9.791, 8.901, 13.25], [3.181, 4.305, 10.194], [9.579, 7.689, 12.132], [4.574, 0.771, 9.454], [2.116, 8.7, 9.537], [1.777, 4.668, 9.438], [4.184, 5.686, 7.895], [3.025, 8.32, 10.839], [8.884, 2.545, 8.119], [4.571, 6.675, 5.498], [6.017, 2.934, 6.261], [1.333, 4.062, 6.502], [7.349, 0.165, 11.018], [2.445, 7.624, 12.11], [7.894, 9.178, 10.669], [3.52, 9.818, 11.409], [9.097, 10.41, 7.477], [0.732, 3.742, 12.078], [2.568, 8.235, 5.517], [3.852, 2.009, 11.571], [8.727, 3.839, 7.146], [0.113, 10.081, 12.346], [7.144, 1.109, 9.679], [7.56, 3.459, 6.056], [8.991, 7.942, 10.65], [10.188, 4.301, 6.509], [6.419, 6.491, 12.574], [1.618, 2.688, 5.667], [0.97, 7.788, 8.87], [1.377, 6.222, 9.137], [10.021, 0.858, 11.566], [4.386, 8.223, 7.594], [0.225, 2.173, 12.17], [6.209, 0.022, 7.513], [9.983, 0.854, 9.938], [0.701, 8.116, 7.335], [10.209, 9.089, 5.317], [0.613, 4.104, 10.471], [3.6, 3.622, 11.623], [6.171, 10.5, 5.883], [0.667, 1.459, 7.773], [8.519, 6.491, 10.173], [4.877, 4.349, 12.266], [4.241, 7.446, 10.132], [5.818, 1.536, 5.422], [7.659, 10.104, 5.307], [1.819, 3.884, 8.023], [4.148, 8.184, 5.971], [5.887, 1.155, 8.623], [1.2, 8.951, 6.031], [4.926, 4.071, 5.869], [9.696, 1.158, 8.363], [5.078, 9.391, 5.382], [10.335, 4.579, 13.071], [6.42, 4.988, 12.104], [1.77, 10.483, 6.043], [5.759, 2.565, 7.832], [4.202, 2.454, 14.68], [4.274, 2.504, 24.268], [0.274, 9.508, 22.68], [9.241, 4.591, 16.442], [2.705, 1.218, 18.223], [4.865, 7.584, 20.271], [6.94, 7.754, 23.166], [4.539, 5.73, 16.463], [4.277, 6.003, 24.267], [3.131, 0.755, 24.69], [0.91, 9.624, 18.351], [5.573, 7.753, 24.638], [0.184, 8.249, 14.395], [0.276, 6.006, 22.68], [5.525, 9.507, 22.682], [0.289, 2.235, 18.68], [0.321, 4.254, 24.635], [8.05, 2.504, 22.877], [8.053, 6.005, 22.875], [6.722, 1.916, 17.543], [6.833, 7.857, 21.018], [5.791, 6.168, 19.1], [4.352, 1.215, 20.28], [5.936, 2.577, 20.631], [9.759, 0.002, 16.238], [1.597, 0.909, 20.931], [8.381, 4.255, 24.688], [1.388, 5.836, 19.95], [5.522, 2.506, 22.681], [3.133, 7.756, 24.689], [5.346, 3.394, 17.39], [1.09, 7.614, 20.867], [0.271, 2.504, 22.677], [9.526, 2.504, 24.265], [3.13, 4.255, 24.693], [9.522, 10.297, 20.324], [5.572, 4.254, 24.638], [9.529, 9.504, 24.268], [5.615, 8.967, 19.011], [9.525, 6.004, 24.265], [0.324, 0.756, 24.637], [0.243, 4.123, 17.692], [1.689, 4.255, 23.164], [2.803, 9.506, 22.878], [4.049, 0.739, 15.539], [5.525, 6.004, 22.68], [8.645, 7.978, 18.968], [5.16, 0.561, 17.221], [1.726, 4.086, 20.998], [8.383, 0.757, 24.692], [4.276, 9.505, 24.267], [6.939, 0.755, 23.167], [7.007, 4.196, 21.155], [0.91, 9.566, 20.329], [7.698, 9.553, 19.792], [2.311, 4.09, 18.401], [2.8, 2.506, 22.879], [2.803, 6.004, 22.878], [4.06, 10.38, 18.943], [5.573, 0.756, 24.639], [1.689, 0.754, 23.163], [4.274, 4.951, 18.267], [0.619, 2.708, 16.147], [8.051, 9.505, 22.884], [1.691, 7.755, 23.164], [4.356, 3.636, 19.953], [8.382, 7.752, 24.692], [0.323, 7.756, 24.636], [6.938, 4.255, 23.164], [2.195, 0.126, 15.677], [0.853, 0.855, 17.059], [2.594, 2.55, 19.861], [5.07, 9.915, 14.587], [2.146, 9.375, 13.672], [7.961, 7.878, 16.017], [8.23, 6.6, 13.966], [3.336, 6.307, 19.645], [5.541, 8.49, 12.844], [9.299, 3.117, 14.763], [3.259, 8.979, 20.064], [5.486, 4.13, 15.095], [8.044, 5.959, 20.063], [6.787, 4.692, 10.45], [8.325, 9.437, 13.551], [7.04, 0.821, 21.004], [7.416, 2.755, 19.174], [10.044, 8.05, 16.978], [6.13, 7.331, 17.173], [9.47, 2.207, 20.568], [7.425, 9.967, 15.567], [9.975, 4.623, 19.604], [8.413, 3.156, 10.682], [7.322, 2.196, 15.7], [7.594, 0.156, 18.131], [1.149, 6.424, 13.343], [0.769, 6.164, 18.023]]}, "structure_after_r2SCAN": {"cell_angstrom": [10.5, 10.5, 30.0], "elements": "Si O Si O O Si Si O Si O O O O Si O Si O O O O Si O Si O O Si Si Si O O O O Si O O Si O O O Si O O O Si O Si O O O O O O O Si Si O O O O O O O Si Si Si O Si O O Si O O O Hf O O O Hf Hf O Hf O O O O O O O O O O Hf O O O Hf O O O Hf O O O O O Hf O O O Hf O Hf O Hf Hf O Hf O O O O O Hf Hf O Hf Hf O O O Hf O Hf Hf O O Hf O O O Hf O Hf Hf O Na O Na O Na La O La La O O O O La Na La La O Na O O Na O", "tags": "000011000110111111111010000111101010110101001101010011001110000000001100122111212212122122211111112122112221221221221211122211112212211221222111111111111111111111111111", "positions_angstrom": [[4.75, 7.036, 8.654], [2.42, 5.132, 5.908], [0.911, 1.338, 6.173], [9.968, 1.146, 5.404], [8.401, 1.096, 11.843], [7.374, 5.721, 9.318], [4.015, 5.354, 6.286], [6.361, 6.863, 8.864], [9.177, 10.267, 5.837], [10.123, 8.277, 9.6], [5.864, 0.193, 11.698], [8.077, 5.046, 8.007], [2.192, 3.884, 12.501], [4.397, 0.6, 11.05], [7.229, 4.036, 12.949], [9.577, 8.934, 13.224], [3.154, 4.293, 10.168], [9.481, 7.69, 12.122], [4.566, 0.775, 9.442], [2.109, 8.724, 9.5], [1.757, 4.667, 9.428], [4.184, 5.686, 7.895], [2.988, 8.325, 10.815], [8.884, 2.545, 8.119], [4.571, 6.675, 5.498], [6.017, 2.934, 6.261], [1.333, 4.062, 6.502], [7.334, 0.155, 11.021], [2.356, 7.616, 12.057], [7.872, 9.185, 10.582], [3.517, 9.8, 11.367], [9.097, 10.41, 7.477], [0.66, 3.714, 12.008], [2.568, 8.235, 5.517], [3.799, 2.007, 11.547], [8.727, 3.839, 7.146], [-0.0, 10.051, 12.351], [7.134, 1.105, 9.674], [7.56, 3.459, 6.056], [8.946, 7.932, 10.625], [10.188, 4.301, 6.509], [6.331, 6.498, 12.558], [1.618, 2.688, 5.667], [0.97, 7.788, 8.87], [1.389, 6.226, 9.115], [9.999, 0.835, 11.537], [4.386, 8.223, 7.594], [0.262, 2.125, 12.094], [6.209, 0.022, 7.513], [9.985, 0.792, 9.912], [0.701, 8.116, 7.335], [10.209, 9.089, 5.317], [0.57, 4.091, 10.402], [3.521, 3.614, 11.612], [6.171, 10.5, 5.883], [0.667, 1.459, 7.773], [8.496, 6.467, 10.164], [4.773, 4.399, 12.222], [4.204, 7.434, 10.118], [5.818, 1.536, 5.422], [7.659, 10.104, 5.307], [1.819, 3.884, 8.023], [4.148, 8.184, 5.971], [5.887, 1.155, 8.623], [1.2, 8.951, 6.031], [4.926, 4.071, 5.869], [9.696, 1.158, 8.363], [5.078, 9.391, 5.382], [10.15, 4.525, 12.894], [6.317, 5.009, 12.044], [1.77, 10.483, 6.043], [5.759, 2.565, 7.832], [3.833, 2.597, 14.477], [3.701, 2.642, 24.011], [-0.299, 9.646, 22.423], [8.935, 4.85, 16.034], [2.239, 1.366, 17.94], [4.336, 7.739, 20.046], [6.367, 7.892, 22.908], [4.086, 5.881, 16.244], [3.704, 6.14, 24.01], [2.558, 0.892, 24.433], [0.35, 9.819, 18.124], [5.0, 7.89, 24.381], [-0.112, 8.264, 14.419], [-0.297, 6.144, 22.422], [4.952, 9.644, 22.424], [-0.114, 2.436, 18.46], [-0.252, 4.392, 24.378], [7.477, 2.642, 22.619], [7.48, 6.142, 22.618], [6.238, 2.027, 17.341], [6.296, 8.023, 20.778], [5.281, 6.334, 18.871], [3.797, 1.355, 20.041], [5.386, 2.707, 20.391], [9.3, 0.331, 15.872], [1.054, 1.051, 20.668], [7.808, 4.392, 24.43], [0.882, 6.006, 19.754], [4.949, 2.643, 22.424], [2.56, 7.893, 24.432], [4.887, 3.546, 17.205], [0.57, 7.777, 20.644], [-0.302, 2.641, 22.42], [8.953, 2.641, 24.007], [2.557, 4.393, 24.435], [8.979, 10.506, 20.091], [4.999, 4.391, 24.38], [8.956, 9.641, 24.011], [5.106, 9.123, 18.779], [8.952, 6.141, 24.008], [-0.249, 0.893, 24.38], [-0.188, 4.336, 17.439], [1.116, 4.392, 22.907], [2.23, 9.643, 22.62], [3.589, 0.888, 15.33], [4.952, 6.142, 22.423], [8.189, 8.13, 18.821], [4.684, 0.7, 17.004], [1.165, 4.215, 20.732], [7.81, 0.894, 24.435], [3.703, 9.642, 24.009], [6.366, 0.892, 22.909], [6.446, 4.334, 20.899], [0.332, 9.731, 20.119], [7.17, 9.711, 19.569], [1.828, 4.273, 18.125], [2.227, 2.643, 22.622], [2.23, 6.141, 22.621], [3.547, 10.515, 18.715], [5.0, 0.894, 24.382], [1.116, 0.891, 22.906], [3.784, 5.102, 18.06], [0.272, 2.893, 15.955], [7.478, 9.642, 22.627], [1.118, 7.892, 22.906], [3.816, 3.77, 19.7], [7.809, 7.889, 24.434], [-0.25, 7.893, 24.379], [6.365, 4.392, 22.906], [1.742, 0.26, 15.455], [0.41, 1.029, 16.815], [2.038, 2.69, 19.581], [4.563, 10.011, 14.39], [2.044, 9.207, 13.753], [7.488, 8.069, 15.858], [8.039, 6.576, 14.12], [2.823, 6.441, 19.44], [5.328, 8.453, 12.831], [8.958, 3.117, 14.569], [2.733, 9.108, 19.801], [5.111, 4.275, 14.968], [7.515, 6.116, 19.885], [6.692, 4.701, 10.401], [8.087, 9.473, 13.361], [6.454, 0.927, 20.736], [6.93, 2.862, 18.954], [9.594, 8.184, 16.863], [5.602, 7.557, 16.967], [8.974, 2.407, 20.309], [7.02, 10.139, 15.322], [9.444, 4.816, 19.3], [8.333, 3.26, 10.958], [6.9, 2.375, 15.542], [7.135, 0.25, 17.852], [0.809, 6.481, 13.162], [0.322, 6.364, 17.808]]}, "run_times": ["melt and quench of 2 cells with the learned potential PET-MAD, 64 runs (168 atoms): 3,001 to 10,819 s each on 4 vCPUs (AMD EPYC, Intel Xeon).", "r²SCAN relaxation, 126 runs (168 atoms): 140 to 1,086 s each on 16 vCPUs (AMD EPYC, Intel Xeon).", "HSE06 single point, 4 runs (168 atoms): 629 to 934 s each on 16 vCPUs (AMD EPYC, Intel Xeon)."]}